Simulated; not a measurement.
{"material": "amorphous SiO₂/largely crystalline HfO₂ with an oxide layer of 75% Mg and 25% Pr", "family": "dipole layers between amorphous silica and largely crystalline hafnia", "design": {"dopant": "Mg", "codopant": "Pr", "share": 25}, "added_cations_1e14_per_cm2": {"Mg": 5.44, "Pr": 1.81}, "method": "Learned potentials made this structure. NEP89 quenched the two films, and PET-MAD relaxed them, and then, with every mass set to 25 u, melted the middle of the stack at 5000 K, held it at 3200 K for 4.5 ps, cooled it to 1400 K in 9 ps and then to 100 K, and relaxed it. r²SCAN in our DFT code at 500 eV (PAW, Γ point, dipole correction) then relaxed it for up to 12 steps, towards 0.12 eV/Å. Atoms tagged 0 stayed where the potentials put them, and those tagged 2 moved as one body. The undoped stacks' and crystalline oxides' values were calculated beforehand in our DFT code, with the same PAW files. A threshold shift is the vacuum step of a blank, which is the same stack with a layer of HfO₂, less this stack's. The learned potential is poor for open 4f shells, so it melted La in place of Pr, and only the DFT relaxation tells the two apart. There Pr is trivalent, with its 4f electrons held in the core, so their levels are left out of the gap.", "check_against_measurements": "This method missed its check: for six elements, differences between mean shifts were 0.32 V off, where 0.25 was allowed and predicting no change gives 0.44. That supports a large change's direction, and not its size. The other quantities are unchecked. No measured shift was compared for Pr.", "limits": "There is no silicon channel, gate metal or fixed charge, and the layer was put at the interface by hand. The potentials have no explicit long-range electrostatics. PET-MAD's energies favour large dipoles more than r²SCAN's do, so it probably exaggerates differences between layers. The slab's free faces can set its gap. The melt's height is fixed by an assumed volume for each oxide, which the added thickness mostly repeats.", "note": "This is one small glass. Its step scatters from glass to glass by 0.6 to 1.2 V, depending on the layer, so only the mean of many is a prediction. A state's shares are as our DFT code divides it among the atoms, and another division would give other shares.", "caution": "Some of these results are doubtful; see the notes after them.", "zero_of_the_shifts": "The blank only adds HfO₂ to HfO₂, which should shift nothing, yet its vacuum step lies 0.26 ± 0.05 V from that of the stack with no layer, for an unknown cause. So the zero of these shifts is unsure by about that much, and those from the blank were mostly more negative than the measured ones.", "threshold_shift_of_all_cells_V": {"mean": -0.412, "standard_error": 0.072, "cells": 128, "mean_from_the_stack_with_no_layer": -0.147}, "r2SCAN": {"vacuum_step_hafnia_less_silica_eV": -1.903, "slab_gap_eV": 3.411, "highest_filled_state_shares": {"O": 0.95, "Si": 0.0, "Hf": 0.05, "Pr": 0.0, "Mg": 0.0}, "lowest_empty_state_shares": {"O": 0.4, "Si": 0.0, "Hf": 0.6, "Pr": 0.0, "Mg": 0.0}, "threshold_shift_V": 0.263, "largest_force_left_eV_per_angstrom": 0.416, "dopants": {"Mg": {"effective_coordination_number": 4.12, "oxygen_bond_angstrom": 1.998, "share_of_its_oxygens_on_Si": 0.32, "share_of_its_oxygens_on_Hf": 0.79}, "Pr": {"effective_coordination_number": 5.51, "oxygen_bond_angstrom": 2.411, "share_of_its_oxygens_on_Si": 0.18, "share_of_its_oxygens_on_Hf": 1.0}}, "Si_O_Si_bridges": 44, "oxygens_on_one_Si": 9, "O_O_bonds": 0}, "HSE06_on_that_structure": {"vacuum_step_hafnia_less_silica_eV": -2.033, "slab_gap_eV": 4.432}, "structure_from_the_learned_potentials": {"cell_angstrom": [10.5, 10.5, 28.0], "elements": "O O Si O Si O Si O O O O Si O Si O O Si O O O O O O Si O O O O Si O O O Si Si Si O O Si O O Si O Si O O Si Si O O Si O Si Si O Si Si O O O O O O O O O O O Si O O Si Si O O Hf Hf O O O Hf Hf O O O O Hf Hf O Hf O Hf Hf O O O O O O O Hf Hf O O O O O O O O O Hf Hf O O O Hf Hf O O Hf O Hf O O O O Hf O Hf Hf O Hf Hf O O O O O Hf O Hf O O O O O Pr O O Mg Pr Mg O Mg O Mg Mg Mg O O O", "tags": "00001100111011010101000000110000100001011011001110101111010001100100101011122122111212212221211121221111211112211212122221222111222112221212122111111111111111111", "positions_angstrom": [[2.664, 7.051, 7.412], [5.564, 3.476, 7.884], [6.219, 0.589, 6.914], [2.446, 10.055, 8.824], [0.924, 2.456, 11.391], [5.739, 10.199, 10.093], [6.163, 3.412, 6.383], [1.375, 8.033, 5.38], [8.226, 0.082, 10.332], [6.697, 6.411, 9.96], [1.215, 8.028, 9.954], [8.824, 4.387, 7.201], [4.619, 6.033, 11.9], [5.246, 2.388, 11.288], [7.292, 1.156, 8.026], [9.29, 6.887, 9.739], [5.41, 6.345, 5.89], [4.124, 7.143, 9.762], [6.736, 7.254, 5.58], [0.149, 10.327, 9.969], [0.376, 8.959, 7.631], [8.032, 5.595, 7.881], [9.531, 3.603, 8.442], [0.558, 3.048, 8.464], [3.46, 4.846, 8.462], [6.916, 9.828, 6.179], [1.745, 1.238, 11.919], [9.88, 5.446, 13.354], [0.179, 8.973, 6.033], [4.008, 6.889, 5.196], [3.392, 2.081, 8.484], [5.607, 4.732, 5.566], [0.782, 5.221, 12.631], [7.649, 8.38, 6.371], [3.836, 6.4, 8.339], [9.908, 4.815, 6.061], [5.872, 1.86, 5.917], [9.613, 0.479, 11.019], [5.21, 6.528, 7.488], [0.892, 5.931, 11.151], [9.986, 9.008, 13.267], [7.77, 8.082, 7.982], [5.432, 6.929, 10.828], [5.476, 2.974, 12.792], [9.162, 8.438, 5.734], [3.307, 0.58, 7.862], [7.898, 6.781, 8.934], [9.758, 10.422, 12.512], [1.132, 6.779, 16.456], [0.934, 4.253, 5.955], [1.083, 3.667, 12.462], [4.21, 3.451, 8.748], [6.936, 0.731, 9.653], [5.823, 10.117, 13.176], [1.024, 9.38, 9.046], [5.082, 9.762, 11.625], [0.987, 2.714, 5.334], [4.441, 3.438, 10.363], [1.383, 4.032, 7.485], [1.86, 5.415, 5.322], [4.829, 0.07, 7.61], [1.265, 3.062, 9.9], [6.605, 2.108, 10.455], [2.594, 0.757, 6.406], [7.766, 3.491, 6.402], [8.725, 8.757, 14.198], [0.278, 0.039, 5.526], [2.464, 6.873, 5.792], [3.564, 9.096, 11.916], [0.528, 1.597, 7.715], [0.009, 7.222, 10.698], [1.073, 1.298, 6.185], [3.234, 5.151, 17.351], [8.05, 7.146, 18.713], [7.038, 5.455, 18.836], [2.621, 8.911, 22.384], [1.151, 8.914, 20.99], [0.981, 9.022, 13.936], [9.122, 8.922, 20.783], [2.623, 1.91, 22.383], [6.84, 8.862, 18.537], [0.775, 0.144, 19.225], [2.736, 7.043, 18.836], [1.476, 0.163, 22.804], [8.537, 1.578, 17.63], [2.622, 5.408, 22.381], [0.039, 3.661, 21.268], [0.518, 1.737, 17.145], [7.876, 5.413, 22.368], [3.92, 7.16, 22.753], [5.285, 7.162, 21.278], [1.702, 1.875, 18.675], [3.919, 0.161, 22.758], [5.843, 3.481, 19.151], [2.007, 5.98, 13.397], [0.503, 9.087, 17.097], [9.122, 1.912, 20.786], [5.484, 1.382, 15.781], [1.154, 5.41, 20.985], [5.283, 0.162, 21.28], [1.33, 5.553, 18.209], [6.282, 0.26, 19.117], [5.74, 8.59, 16.888], [9.838, 5.433, 17.668], [3.868, 8.916, 20.798], [5.903, 5.578, 17.231], [5.549, 7.214, 19.194], [0.794, 3.657, 19.074], [1.084, 4.189, 16.345], [6.397, 8.913, 20.984], [5.286, 3.661, 21.277], [9.743, 3.41, 17.165], [8.267, 3.84, 18.678], [6.4, 1.91, 20.991], [8.525, 3.644, 15.638], [0.041, 7.162, 21.266], [1.704, 8.794, 18.734], [9.172, 7.165, 22.736], [6.729, 0.16, 22.802], [7.874, 8.913, 22.369], [9.125, 5.414, 20.783], [4.281, 7.065, 17.459], [1.475, 3.662, 22.804], [9.171, 0.165, 22.746], [3.872, 1.909, 20.797], [3.608, 7.096, 15.511], [9.587, 7.476, 17.293], [8.457, 9.254, 17.47], [7.877, 1.911, 22.373], [0.037, 0.165, 21.27], [3.92, 3.657, 22.753], [4.887, 1.21, 13.939], [7.411, 2.049, 19.118], [6.4, 5.413, 20.983], [6.73, 3.665, 22.799], [1.478, 7.159, 22.799], [0.292, 7.306, 19.096], [9.17, 3.663, 22.739], [2.416, 5.366, 15.365], [3.871, 5.408, 20.797], [8.401, 5.297, 14.639], [1.153, 1.913, 20.988], [6.731, 7.164, 22.797], [3.141, 9.091, 17.344], [3.335, 0.219, 14.614], [3.933, 4.15, 14.828], [4.835, 3.411, 16.884], [9.833, 2.07, 11.157], [9.99, 7.94, 12.016], [2.269, 10.256, 12.958], [6.619, 8.173, 14.588], [5.076, 4.826, 13.358], [3.392, 1.667, 17.754], [2.919, 7.165, 11.786], [6.665, 5.807, 13.931], [4.046, 0.169, 16.592], [1.911, 8.49, 15.669], [9.84, 0.152, 17.395], [4.479, 0.997, 11.725], [8.366, 6.811, 15.843], [5.916, 8.254, 11.6]]}, "structure_after_r2SCAN": {"cell_angstrom": [10.5, 10.5, 28.0], "elements": "O O Si O Si O Si O O O O Si O Si O O Si O O O O O O Si O O O O Si O O O Si Si Si O O Si O O Si O Si O O Si Si O O Si O Si Si O Si Si O O O O O O O O O O O Si O O Si Si O O Hf Hf O O O Hf Hf O O O O Hf Hf O Hf O Hf Hf O O O O O O O Hf Hf O O O O O O O O O Hf Hf O O O Hf Hf O O Hf O Hf O O O O Hf O Hf Hf O Hf Hf O O O O O Hf O Hf O O O O O Pr O O Mg Pr Mg O Mg O Mg Mg Mg O O O", "tags": "00001100111011010101000000110000100001011011001110101111010001100100101011122122111212212221211121221111211112211212122221222111222112221212122111111111111111111", "positions_angstrom": [[2.664, 7.051, 7.412], [5.564, 3.476, 7.884], [6.219, 0.589, 6.914], [2.446, 10.055, 8.824], [1.024, 2.411, 11.38], [5.846, 10.338, 10.07], [6.163, 3.412, 6.383], [1.375, 8.033, 5.38], [8.299, 0.145, 10.404], [6.641, 6.372, 9.941], [1.246, 7.914, 9.857], [8.824, 4.387, 7.201], [4.566, 6.298, 11.913], [5.452, 2.53, 11.256], [7.292, 1.156, 8.026], [9.188, 7.001, 9.802], [5.41, 6.345, 5.89], [4.18, 7.269, 9.664], [6.736, 7.254, 5.58], [0.191, 10.222, 10.028], [0.376, 8.959, 7.631], [8.032, 5.595, 7.881], [9.531, 3.603, 8.442], [0.558, 3.048, 8.464], [3.46, 4.846, 8.462], [6.916, 9.828, 6.179], [1.884, 1.18, 11.772], [9.87, 5.262, 13.128], [0.179, 8.973, 6.033], [4.008, 6.889, 5.196], [3.392, 2.081, 8.484], [5.607, 4.732, 5.566], [0.786, 5.135, 12.398], [7.649, 8.38, 6.371], [3.836, 6.4, 8.339], [9.908, 4.815, 6.061], [5.872, 1.86, 5.917], [9.714, 0.389, 11.113], [5.21, 6.528, 7.488], [0.675, 5.643, 10.869], [10.493, 8.872, 13.217], [7.77, 8.082, 7.982], [5.405, 7.063, 10.756], [5.826, 3.172, 12.717], [9.162, 8.438, 5.734], [3.307, 0.58, 7.862], [7.853, 6.78, 8.937], [9.826, 10.204, 12.583], [1.298, 6.935, 16.123], [0.934, 4.253, 5.955], [1.282, 3.616, 12.436], [4.21, 3.451, 8.748], [7.071, 0.824, 9.642], [6.309, 10.244, 13.072], [1.056, 9.314, 9.044], [5.411, 9.858, 11.614], [0.987, 2.714, 5.334], [4.511, 3.475, 10.361], [1.383, 4.032, 7.485], [1.86, 5.415, 5.322], [4.829, 0.07, 7.61], [1.254, 3.025, 9.89], [6.775, 2.241, 10.386], [2.594, 0.757, 6.406], [7.766, 3.491, 6.402], [9.637, 8.517, 14.514], [0.278, 0.039, 5.526], [2.464, 6.873, 5.792], [3.921, 9.274, 11.985], [0.528, 1.597, 7.715], [0.057, 7.102, 10.595], [1.073, 1.298, 6.185], [3.28, 5.295, 17.052], [8.248, 7.357, 18.238], [7.239, 5.681, 18.412], [2.805, 9.138, 21.971], [1.334, 9.141, 20.578], [1.612, 8.972, 13.512], [9.305, 9.149, 20.371], [2.807, 2.136, 21.971], [7.07, 9.046, 18.098], [0.957, 0.346, 18.835], [2.907, 7.239, 18.498], [1.659, 0.39, 22.392], [8.851, 1.702, 17.415], [2.806, 5.634, 21.969], [0.223, 3.888, 20.856], [0.748, 1.921, 16.728], [8.06, 5.64, 21.955], [4.104, 7.387, 22.341], [5.469, 7.389, 20.866], [1.853, 2.065, 18.291], [4.103, 0.388, 22.346], [5.98, 3.726, 18.778], [1.912, 6.044, 13.163], [0.798, 9.298, 16.703], [9.306, 2.139, 20.373], [5.928, 1.641, 15.76], [1.338, 5.637, 20.572], [5.467, 0.388, 20.868], [1.44, 5.789, 17.947], [6.407, 0.437, 18.685], [5.962, 8.734, 16.443], [10.005, 5.627, 17.307], [4.051, 9.142, 20.385], [6.005, 5.75, 16.865], [5.741, 7.451, 18.778], [0.923, 3.851, 18.682], [1.097, 4.314, 15.842], [6.581, 9.14, 20.572], [5.47, 3.888, 20.865], [9.912, 3.569, 16.815], [8.394, 4.026, 18.279], [6.583, 2.137, 20.579], [8.524, 3.625, 15.405], [0.224, 7.389, 20.854], [1.907, 9.004, 18.38], [9.356, 7.392, 22.324], [6.913, 0.387, 22.39], [8.058, 9.14, 21.957], [9.309, 5.641, 20.37], [4.436, 7.218, 17.094], [1.659, 3.889, 22.392], [9.354, 0.392, 22.334], [4.055, 2.136, 20.385], [3.744, 7.216, 15.138], [9.813, 7.658, 16.688], [8.636, 9.436, 16.942], [8.061, 2.138, 21.961], [0.221, 0.392, 20.858], [4.103, 3.884, 22.341], [5.446, 1.388, 13.887], [7.541, 2.235, 18.686], [6.583, 5.64, 20.571], [6.914, 3.892, 22.386], [1.662, 7.386, 22.387], [0.447, 7.559, 18.683], [9.354, 3.89, 22.326], [2.49, 5.44, 15.063], [4.055, 5.635, 20.385], [8.376, 5.221, 14.339], [1.337, 2.14, 20.576], [6.915, 7.391, 22.385], [3.426, 9.243, 17.047], [3.835, 0.5, 14.502], [4.044, 4.273, 14.577], [4.91, 3.611, 16.64], [9.934, 1.974, 11.337], [10.286, 7.772, 12.033], [2.78, 10.561, 12.888], [7.046, 8.253, 14.356], [5.175, 4.995, 13.175], [3.582, 1.825, 17.473], [3.05, 7.568, 12.454], [6.754, 6.023, 13.612], [4.452, 0.328, 16.466], [2.228, 8.614, 15.413], [10.081, 0.309, 16.94], [4.753, 1.148, 11.818], [8.387, 6.698, 15.577], [6.147, 8.325, 11.496]]}, "notes_on_the_results": {"known_limit": "Where our DFT code holds a lanthanide's 4f shell in the core, it uses pslibrary's PAW files with an added f projector. That projector was set by agreement with VASP, so a repeat in VASP isn't wholly independent. "}, "run_times": ["melt and quench of 2 cells with the learned potential PET-MAD, 64 runs (161 atoms): 2,188 to 4,863 s each on 4 vCPUs (AMD EPYC, Intel Xeon).", "r²SCAN relaxation in our DFT code, 128 runs (161 atoms): 121 to 919 s each on 16 vCPUs (AMD EPYC, Intel Xeon).", "HSE06 single point in our DFT code, 4 runs (161 atoms): 596 to 662 s each on 16 vCPUs (AMD EPYC)."]}